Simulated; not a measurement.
{"formula": "Y(OH)3", "space_group": "P6_3/m", "property": "self-trapping of a carrier as a small polaron", "of": {"carrier": "electron"}, "method": {"name": "r²SCAN supercell at one k-point, searched from several distortions in PBEsol, with the carrier's self-interaction avoided by taking its energy from an orbital of the distorted, neutral cell and its forces from a run with a twentieth of it", "program": "VASP 6.6.1, with our DFT code for the permittivities", "known_error": "In 34 cases in oxides and halides, of which only three were free holes, it agreed with measurement on whether a carrier traps itself."}, "notes": ["A starting distortion around a single atom was calculated for H and Y, and for no other element.", "The remaining notes are on the crystal's structure and ground state.", "The gap in r²SCAN is typically 20 to 30% too narrow, by our tests."], "caution": "The crystal's structure or ground state is in some doubt; see the notes after the results.", "structure": {"cell": {"a": 6.28, "c": 3.532}, "sites": [["Y", "2c", "1/3", "2/3", 0.25], ["O", "6h", 0.396, 0.0846, 0.25], ["H", "6h", 0.2767, 0.1381, 0.25]], "relaxed_in": "r²SCAN", "starting_structure": "a measured one from the Crystallography Open Database"}, "values": {"trapping_energy_eV": 0.0}, "ground_state": {"method": "r²SCAN", "program": "our DFT code", "energy_above_hull_meV_per_atom": 0, "magnetic_order": "none"}, "notes_on_the_results": {"notes": ["The supercell has 84 atoms, and its images lie 9.5 Å apart. In that cell, at one mean-value k-point, away from Γ, VASP relaxed three starting distortions with PBEsol, in which none bound the electron, and then the likeliest of them with r²SCAN. In r²SCAN, at that k-point, the undistorted cell's lowest empty orbital is 67% on O, 18% on H and 15% on Y, counting only what lies within spheres about the atoms, which would miss much of it if it is s-like.", "No self-trapped electron was found. From the likeliest starting structure it spread too far to count as localised in both functionals, even when the forces that it exerts on the atoms were artificially increased. So the trapping energy is given as 0. A large polaron, wider than the cell, isn't ruled out.", "The remaining notes are on the crystal's structure and ground state.", "Learned potentials relaxed some other structures of this formula and put them higher, and DFT didn't calculate them, so one may still be lower."]}, "run_times": {"this_property": ["Our DFT code, r²SCAN single point (14 atoms, 112 k-points): 4 s on 4 vCPUs (Intel Xeon).", "Our DFT code, r²SCAN DFPT Γ-point phonons, permittivity and Born charges with their ground state (14 atoms, 112 k-points, further k-points of its own for the field's response): 14 s on 16 vCPUs (AMD EPYC)."]}}